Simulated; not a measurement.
{"formula": "YScC", "space_group": "P2_1/m", "property": "electric field gradients and quadrupole couplings", "method": {"name": "r²SCAN+rVV10", "program": "dft", "known_error": "In our tests on 74 crystals, none a known magnet or with a U, 83 quadrupole couplings lay typically 10% from the measured ones, but small ones can be far off, and in four salts with nearly degenerate d orbitals Fe's Mössbauer splittings were mostly 1.6 to 3 times too large."}, "notes": ["The gradients are for atoms at rest. Vzz is the tensor's principal value of largest size. A coupling is the size of eQVzz/h, for the isotope's tabulated quadrupole moment Q (Stone, IAEA, INDC(NDS)-0833, 2021).", "The gradients are those of the magnetic state, whose order, uneven filling of the orbitals or slight distortion can give a site a gradient or an asymmetry that the structure's symmetry forbids. Where it makes a site's atoms differ, the largest is given. An NQR line leaves out the hyperfine field of that order, which would split it."], "caution": "Some of these results are doubtful; see the notes after them.", "structure": {"cell": {"a": 6.011, "b": 3.467, "c": 6.259, "beta": 110.09}, "sites": [["Y", "2e", 0.002, 0.25, 0.2703], ["Sc", "2e", 0.4917, 0.25, 0.7057], ["C", "2e", 0.7358, 0.25, 0.4949]], "relaxed_in": "r²SCAN+rVV10", "starting_structure": "a calculated one from the Alexandria database"}, "values": {"sites": {"Y": {"Vzz_1e21_V_per_m2": -3.3, "asymmetry": 0.69}, "Sc": {"Vzz_1e21_V_per_m2": 0.87, "asymmetry": 0.81, "Vzz_axis": "at 55° to its shortest bond (to C)", "isotope": "45Sc", "quadrupole_coupling_size_MHz": 4.64, "highest_NQR_line_MHz": 0.924}, "C": {"Vzz_1e21_V_per_m2": 0.78, "asymmetry": 0.02}}}, "ground_state": {"method": "r²SCAN+rVV10", "program": "dft", "energy_above_hull_meV_per_atom": 32, "magnetic_order": "ferromagnetic", "kind_of_order_is_decided_in_this_method": false}, "notes_on_the_results": {"notes": ["At Y and C, a coarser mesh of k-points may change the gradient by up to a quarter, or by 0.04 × 10²¹ V/m² where it is small.", "Where the asymmetry is near 1, Vzz's sign and axis say little.", "The remaining notes are on the crystal's structure and ground state.", "Another structure of this formula, one from Alexandria in space group C2/m, lies 19 meV per atom below the crystal.", "The magnetic order is undecided, since no order with opposed spins was tried. DFT often gives a metal weak moments that the real one lacks, so this one's may not be real."]}, "run_times": {"this_property": ["r²SCAN+rVV10 single point with electric field gradients, 2 runs (6 atoms, spin-polarised): 48 s (1,458 k-points) and 99 s (3,120 k-points) on 16 vCPUs (AMD EPYC)."]}}